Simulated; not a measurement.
{"formula": "Sr2MgUS5", "space_group": "Cmc2_1", "property": "orbital make-up of the electronic states", "method": {"name": "r²SCAN, with Löwdin's projections of the states", "program": "our DFT code", "known_error": "In our tests on 61 crystals, our DFT code and VASP agreed within 0.05 eV on a centre and 1 point on a share nine times in ten, but another choice of orbitals often changes a share by 10 to 60% of itself, and typically moves a centre by 0.1 eV, or by 0.3 for an early metal's d and 0.7 for a metal's p."}, "notes": ["Our DFT code projects the states on free atoms' orbitals, made orthogonal by Löwdin's method, and our own script averages over energy, so counts and shares are approximate.", "The remaining notes are on the crystal's structure and ground state.", "A partly filled 5f shell has several states in r²SCAN, and a calculation can end in one that is up to 0.1 eV per atom above the lowest, with another gap and another ranking of the magnetic orders.", "The ground state's moments on uranium are the spins alone, without the orbital moments that spin–orbit coupling brings. The real moments on uranium, and their order, may be quite different, or they may vanish.", "r²SCAN puts the filled 5f levels of uranium too high and the empty ones too low, so the real gap may be much wider than r²SCAN's.", "r²SCAN can choose the wrong magnetic order, or give one to a crystal that really has none."], "caution": "The crystal's structure or ground state is in some doubt; see the notes after the results.", "values": {"filled_shells": null, "shares_of_the_band_edges_percent": null}, "structure": {"cell": {"a": 4.113, "b": 16.982, "c": 12.635}, "sites": [["Sr", "4a", 0, 0.1034, 0], ["Sr", "4a", 0, 0.1278, 0.3855], ["Mg", "4a", 0, 0.4761, 0.2277], ["U", "4a", 0, 0.2129, 0.6747], ["S", "4a", 0, 0.0574, 0.6357], ["S", "4a", 0, 0.2815, 0.0308], ["S", "4a", 0, 0.3062, 0.3136], ["S", "4a", 0, 0.3703, 0.6866], ["S", "4a", 0, 0.4965, 0.9124]], "relaxed_in": "r²SCAN", "starting_structure": "a calculated one from the Alexandria database"}, "ground_state": {"method": "r²SCAN", "program": "our DFT code", "energy_above_hull_meV_per_atom": 40, "magnetic_order": "ferromagnetic"}, "notes_on_the_results": {"notes": ["A run for this analysis departs from the ground state's: the bands overlap by at least 0.31 eV where they had a gap of 0.43, though this report still divides filled states from empty ones at the valence-band top. So one of the two isn't converged, or they are in different states. For that reason its figures, which follow, don't count as the crystal's values. Filled states per atom, of the shells that this analysis covers, with their centre, and in brackets their mean energies around the 10% and the 90% mark: U 6d, 2.4 electrons at −5.81 eV (−13.60 to −3.03); U 5f, 3.6 electrons at −1.45 eV (−3.49 to −0.13); S 3p, 5.0 electrons at −3.62 eV (−5.01 to −2.51). Energies are from the valence-band top, and states are counted down to −12 eV, or −17 for U 6d and S 3p. A shell may have gaps between its marks, and a little weight in a distant band can pull either one far out. The d shell of U is wide enough to take in part of its neighbours' states, so its count can be too high. In reality the 5f states of U are much changed by spin–orbit coupling and by correlation, which are left out, so their figures are only a rough guide.", "A run for this analysis departs from the ground state's: the bands overlap by at least 0.31 eV where they had a gap of 0.43, though this report still divides filled states from empty ones at the valence-band top. So one of the two isn't converged, or they are in different states. For that reason its figures, which follow, don't count as the crystal's values. States within 0.3 eV of the valence-band top: 78% U 5f, 15% S 3p, 3% Sr 4d, 1% U 6d and 3% in other orbitals. The highest filled state itself is 63% U 5f, 34% S 3p, 1% U 6d and 1% Sr 4d. The d shell of Sr is wide enough to take in part of its neighbours' states, so its share can be too high. States within 0.3 eV of the conduction-band bottom: 83% U 5f, 11% S 3p, 2% Sr 4d, 1% U 6d and 3% in other orbitals. The lowest empty state itself is 83% U 5f, 11% S 3p, 3% Sr 4d and 4% in other orbitals. The analysis covers only Sr 4d, U 6d, U 5f and S 3p, so any other shell, such as the s of Sr, Mg and U, counts among the other orbitals, however large its part. The other spin's edge lies 1.54 eV below the top and 0.68 eV above the bottom. The top and the bottom have the same spin. In reality the 5f states of U are much changed by spin–orbit coupling and by correlation, which are left out, so their figures are only a rough guide.", "The remaining notes are on the crystal's structure and ground state.", "The gap depends on the magnetic order: on the k-points of the final runs in r²SCAN, an order with opposed spins at +9.0 meV per U has a gap about 0.6 eV wider than the given order's."]}, "run_times": {"this_property": ["Our DFT code, r²SCAN single point with density of states, 4 runs (18 atoms, 980-point k-mesh for the density of states, spin-polarised): from 7.6 min (192 k-points) to 15 min (484 k-points) on 16 vCPUs (Intel Xeon), summing to 48 min.", "Of these, the runs added for the analysis of the shells (methods run: r²SCAN) used 7.4 vCPU-hours.", "Of these, the runs added for the analysis of the band edges (methods run: r²SCAN) used 5.3 vCPU-hours.", "A calculation may also rest on runs that weren't added for it."]}}